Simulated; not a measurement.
{"material": "Pm-3m LuPd(100) on P2₁/m Ir₄Si₅(001)", "family": "joints between two conductors", "design": {"substrate": "Ir4Si5", "film": "LuPd", "fit": 1}, "method": "One abrupt interface between two stoichiometric slabs in vacuum, at 0 K, with the film strained to the substrate. Indices are on the axes of each space group's standard setting. Each crystal was relaxed beforehand in r²SCAN+rVV10 in VASP. The learned potential PET-MAD ranked its faces and endings, and with D3 chose the arrangement, and but for magnetic metals and some other magnets set the film's thinning and inner displacements and each slab's far face, which DFT holds as they are. r²SCAN+rVV10 in our DFT code (PAW, 480 eV, dipole correction) relaxed up to 6 Å on each side of the interface, and the same atoms of each slab alone, for up to three pairs of endings. The values are those of the pair with the highest work of separation less the cost of its two cuts, which is the potential's less what the bare slabs gain in DFT.", "check_against_measurements": {"summary": "The works were compared with published values for 30 pairs. The 6 pairs of solid elements, whose values rest on estimated surface energies, were 0.27 J/m² off (root mean square), but the 24 of a metal on a carbide, nitride or boride, mostly measured as liquid drops and then raised by 28% (the median by which the solid metals' calculated surface energies exceed their liquids' measured surface tensions), were 1.3 J/m² too high on average, and their differences hardly beat predicting none (1.15 against 1.26 J/m²). The work functions of 41 faces, nearly all of elements, were 0.31 eV off, and 0.11 eV too low on average. Works between other compounds, and the distance, are unchecked. About a fifth of the library was added after this comparison: most of its magnets, ordered alloys and semimetals, every crystal of over 24 atoms, and those with Pr, Nd or a noble gas.", "properties": {"work of separation": {"bar": "missed, with an error in a change of 1.18 J/m², against a bar of 0.45 and 1.44 for predicting no change", "least_change_taken_as_resolved": "1.45 J/m²"}, "contact potential": {"bar": "missed, with an error in a change of 0.41 eV, against a bar of 0.30 and 0.82 for predicting no change", "least_change_taken_as_resolved": "0.45 eV"}}}, "known_limit": "Where our DFT code holds a lanthanide's 4f shell in the core, it uses pslibrary's PAW files with an added f projector. That projector was set by agreement with VASP, so a repeat in VASP isn't wholly independent.", "warnings": ["The 4f electrons of Lu are held in the core, as for a trivalent atom, by pslibrary's PAW files with an added f projector that was set by agreement with VASP.", "Nothing tests how far the two crystals would react in time, or whether this interface could be grown. Other faces, endings or oxygen contents can give very different values."], "substrate": {"formula": "Ir4Si5", "space_group": "P2_1/m", "lattice_lengths_A": [5.893, 3.611, 12.346], "face": "(001)", "cells_in_the_ending": 1, "outer_planes_before_relaxing": "Si, Si at 1.0 Å, Ir₂ at 1.6 Å, Si at 2.7 Å", "on_the_relaxed_bare_face": "each element's outermost atom lies at a depth of 0.0 Å for Si and 1.4 Å for Ir", "bare_work_function_eV": 4.35}, "film": {"formula": "LuPd", "space_group": "Pm-3m", "lattice_lengths_A": [3.395, 3.395, 3.395], "face": "(100)", "cells_in_the_ending": 1, "outer_planes_before_relaxing": "Lu, Pd at 1.7 Å", "on_the_relaxed_bare_face": "each element's outermost atom lies at a depth of 0.0 Å for Lu and 1.5 Å for Pd", "note": "The lattice lengths are the unstrained crystal's, and the bare levels the strained film's.", "bare_work_function_eV": 3.67}, "fit": "11 cells of LuPd(100) on 6 of Ir₄Si₅(001), with [031] along [010], in 127.7 Å² and 196 atoms; the film is strained by +2.0% and −1.3% in the plane and −0.2% along its normal", "values": {"work_of_separation_J_per_m2": 3.37, "shortest_distance_across_A": 2.56, "contact_potential_eV": -0.68}, "standard_errors": {"work_of_separation_J_per_m2": 0.06, "contact_potential_eV": 0.38, "shortest_distance_across_A": 0.06}, "definitions": {"work_of_separation_J_per_m2": "The energy to part the interface into two relaxed slabs, with the film still strained.", "shortest_distance_across_A": "The shortest distance between an atom of the substrate and one of the film.", "contact_potential_eV": "The film's work function less the substrate's, on the bare faces that join.", "standard_errors": "Rough allowances for tied endings, a field in a slab, charge in r²SCAN's bands or a semimetal's gap on the k-mesh. They aren't statistical, and leave out the method's own error."}, "search": ["the learned potential PET-MAD, with D3's dispersion, relaxed 48 placings of 6 pairs of endings, and has a work of separation of 3.75 J/m² for this one", "Ir₄Si₅ ends, before relaxing and in one cell of its face, in Si, Si at 1.0 Å, Ir₂ at 1.6 Å, Si at 2.7 Å", "LuPd ends, before relaxing and in one cell of its face, in Lu, Pd at 1.7 Å"], "other_endings": ["in the same DFT with Ir₄Si₅ ending in Ir, Si at 0.3 Å, Si at 1.1 Å, Si at 2.1 Å, which ranks 0.02 J/m² behind: contact potential −1.45 eV and work of separation 3.49 J/m², with a bare work function of 5.12 eV for Ir₄Si₅ and Lu–Ir nearest across (its joined cell's furthest atom, of Lu, moved 1.93 Å; less sure, for a rearranged joined cell)", "in the same DFT with Ir₄Si₅ ending in Si, Ir at 0.3 Å, Ir at 1.5 Å, Si at 1.9 Å, which ranks 0.07 J/m² behind: contact potential −1.05 eV and work of separation 3.31 J/m², with a bare work function of 4.72 eV for Ir₄Si₅ and Lu–Si nearest across (its joined cell's furthest atom, of Lu, moved 1.36 Å; less sure, for a rearranged joined cell)", "another pair of endings ties with the first, in this ranking or in the potential's alone, so its values could have come first"], "bonding": "shortest distance across 2.56 Å (Pd–Si, the film's atom first); contacts within 1.17 times their covalent radii and 0.7 Å of both atoms' shortest: Pd–Si 1.6 per nm² at 2.56–2.58 Å, Lu–Si 25.8 per nm² at 2.63–3.20 Å, Lu–Ir 7.8 per nm² at 3.09–3.42 Å", "structure": {"cell_A": [[-10.834, 0.0, 0.0], [-3.611, -11.786, 0.0], [0.0, 0.0, 38.4]], "symbols": "Si Ir Ir Si Si Si Ir Ir Si Si Ir Ir Si Si Ir Ir Si Si Si Ir Ir Si Si Si Ir Ir Si Si Ir Ir Si Si Ir Ir Si Si Si Ir Ir Si Si Si Ir Ir Si Si Ir Ir Si Si Ir Ir Si Si Si Ir Ir Si Si Si Ir Ir Si Si Ir Ir Si Si Ir Ir Si Si Si Ir Ir Si Si Si Ir Ir Si Si Ir Ir Si Si Ir Ir Si Si Si Ir Ir Si Si Si Ir Ir Si Si Ir Ir Si Si Ir Ir Si Si Pd Lu Pd Lu Pd Lu Pd Lu Pd Lu Pd Lu Pd Lu Pd Lu Pd Lu Pd Lu Pd Lu Pd Lu Pd Lu Pd Lu Pd Lu Pd Lu Pd Lu Pd Lu Pd Lu Pd Lu Pd Lu Pd Lu Pd Lu Pd Lu Pd Lu Pd Lu Pd Lu Pd Lu Pd Lu Pd Lu Pd Lu Pd Lu Pd Lu Pd Lu Pd Lu Pd Lu Pd Lu Pd Lu Pd Lu Pd Lu Pd Lu Pd Lu Pd Lu Pd Lu", "substrate_atoms": 108, "positions_from_the_learned_potential_A": [[-8.13, -5.39, 7.04], [-9.93, -0.93, 7.39], [-8.13, -3.44, 8.46], [-9.93, -4.97, 8.81], [-9.93, -1.75, 9.56], [-8.12, -4.45, 10.57], [-9.93, -5.77, 11.14], [-8.13, -2.19, 11.19], [-9.93, -3.48, 12.26], [-8.14, -0.55, 13.02], [-9.89, -5.23, 13.93], [-8.13, -2.81, 13.92], [-9.95, -1.53, 14.83], [-8.15, -4.43, 15.62], [-9.48, -6.12, 16.7], [-8.4, -2.23, 16.72], [-9.87, -3.97, 17.57], [-8.41, -0.26, 18.06], [-4.51, -5.39, 7.04], [-6.32, -0.93, 7.39], [-4.52, -3.44, 8.46], [-6.32, -4.97, 8.81], [-6.32, -1.75, 9.56], [-4.51, -4.45, 10.57], [-6.32, -5.77, 11.14], [-4.52, -2.19, 11.19], [-6.32, -3.48, 12.26], [-4.53, -0.58, 13.01], [-6.34, -5.19, 13.96], [-4.55, -2.84, 13.94], [-6.35, -1.55, 14.88], [-4.67, -4.53, 15.65], [-6.49, -5.75, 16.77], [-4.63, -2.17, 16.72], [-6.49, -3.42, 17.44], [-4.5, -0.01, 17.81], [-8.13, -11.29, 7.04], [-9.93, -6.83, 7.39], [-8.13, -9.33, 8.46], [-9.93, -10.86, 8.81], [-9.93, -7.65, 9.56], [-8.12, -10.34, 10.57], [-9.93, -11.66, 11.14], [-8.13, -8.08, 11.19], [-9.93, -9.37, 12.26], [-8.09, -6.53, 13.02], [-9.92, -11.08, 13.93], [-8.07, -8.77, 13.95], [-9.92, -7.53, 14.77], [-8.06, -10.53, 15.59], [-10.12, -11.7, 16.64], [-7.77, -8.38, 16.76], [-9.83, -9.37, 17.32], [-7.9, -6.69, 18.46], [-11.74, -5.39, 7.04], [-2.71, -0.93, 7.39], [-11.74, -3.44, 8.46], [-2.71, -4.97, 8.81], [-2.71, -1.75, 9.56], [-11.74, -4.45, 10.57], [-2.71, -5.77, 11.14], [-0.9, -2.19, 11.19], [-2.71, -3.48, 12.26], [-0.9, -0.61, 13.0], [-2.72, -5.2, 13.91], [-11.71, -2.89, 13.89], [-2.7, -1.58, 14.72], [-11.59, -4.7, 15.52], [-2.69, -5.77, 16.58], [-11.47, -2.55, 16.6], [-2.72, -3.42, 16.82], [-1.05, -1.2, 18.42], [-4.51, -11.29, 7.04], [-6.32, -6.83, 7.39], [-4.52, -9.33, 8.46], [-6.32, -10.86, 8.81], [-6.32, -7.65, 9.56], [-4.51, -10.34, 10.57], [-6.32, -11.66, 11.14], [-4.52, -8.08, 11.19], [-6.32, -9.37, 12.26], [-4.53, -6.47, 13.01], [-6.32, -11.1, 13.95], [-4.54, -8.71, 13.95], [-6.31, -7.43, 14.89], [-4.59, -10.33, 15.63], [-2.41, -0.18, 16.72], [-4.61, -8.14, 16.81], [-6.17, -9.8, 17.68], [-4.49, -5.99, 18.01], [-11.74, -11.29, 7.04], [-2.71, -6.83, 7.39], [-11.74, -9.33, 8.46], [-13.54, -10.86, 8.81], [-2.71, -7.65, 9.56], [-11.74, -10.34, 10.57], [-13.54, -11.66, 11.14], [-11.74, -8.08, 11.19], [-13.54, -9.37, 12.26], [-11.74, -6.48, 13.02], [-13.59, -11.08, 13.97], [-11.77, -8.75, 13.94], [-2.73, -7.46, 14.84], [-11.9, -10.45, 15.66], [-13.94, -11.74, 16.79], [-11.72, -8.16, 16.69], [-13.55, -9.41, 17.42], [-11.53, -6.04, 17.79], [-11.4, -4.61, 31.36], [-2.7, -3.54, 29.94], [-11.4, -4.61, 28.18], [-2.7, -3.53, 26.51], [-11.4, -4.6, 24.82], [-2.69, -3.42, 23.06], [-11.4, -4.35, 21.71], [-2.2, -3.9, 19.5], [-10.41, -7.82, 31.36], [-12.55, -6.75, 29.94], [-10.41, -7.82, 28.18], [-12.55, -6.74, 26.51], [-10.41, -7.82, 24.82], [-12.55, -6.71, 23.0], [-10.43, -8.0, 21.51], [-2.44, -7.28, 19.39], [-9.1, -0.32, 31.36], [-4.01, -11.04, 29.94], [-9.1, -0.32, 28.18], [-4.01, -11.03, 26.51], [-9.1, -0.32, 24.82], [-4.02, -11.09, 23.07], [-9.01, -0.14, 21.31], [-3.85, -10.67, 19.62], [-8.12, -3.54, 31.36], [-10.25, -2.47, 29.94], [-8.12, -3.53, 28.18], [-10.25, -2.46, 26.51], [-8.12, -3.53, 24.82], [-10.17, -2.38, 23.17], [-8.12, -3.72, 21.6], [-9.54, -2.32, 19.65], [-7.13, -6.75, 31.36], [-9.26, -5.68, 29.94], [-7.13, -6.75, 28.18], [-9.26, -5.67, 26.51], [-7.13, -6.74, 24.82], [-9.29, -5.72, 23.21], [-7.63, -6.8, 21.04], [-9.97, -5.68, 19.95], [-9.43, -11.04, 31.36], [-11.56, -9.97, 29.94], [-9.43, -11.03, 28.18], [-11.56, -9.96, 26.51], [-9.43, -11.03, 24.82], [-11.57, -9.99, 23.16], [-9.48, -11.16, 21.53], [-11.43, -9.86, 19.64], [-4.83, -2.47, 31.36], [-6.96, -1.39, 29.94], [-4.83, -2.46, 28.18], [-6.97, -1.39, 26.51], [-4.83, -2.46, 24.82], [-6.99, -1.44, 23.01], [-4.81, -2.51, 21.52], [-6.31, -1.38, 19.4], [-3.85, -5.68, 31.36], [-5.98, -4.61, 29.94], [-3.85, -5.68, 28.18], [-5.98, -4.6, 26.51], [-3.85, -5.67, 24.82], [-5.96, -4.65, 23.18], [-3.76, -5.59, 21.36], [-6.09, -4.66, 19.92], [-6.15, -9.97, 31.36], [-8.28, -8.9, 29.94], [-6.15, -9.96, 28.18], [-8.28, -8.89, 26.51], [-6.15, -9.96, 24.82], [-8.27, -8.87, 23.14], [-6.15, -9.98, 21.6], [-8.33, -9.35, 19.74], [-1.55, -1.39, 31.36], [-3.68, -0.32, 29.94], [-1.55, -1.39, 28.18], [-3.68, -0.32, 26.51], [-1.55, -1.39, 24.82], [-3.72, -0.3, 23.24], [-0.96, -1.5, 20.98], [-3.24, -0.51, 20.07], [-2.86, -8.89, 31.36], [-5.0, -7.82, 29.94], [-2.86, -8.89, 28.18], [-5.0, -7.82, 26.51], [-2.86, -8.89, 24.82], [-5.0, -7.78, 23.08], [-2.86, -8.93, 21.57], [-5.53, -7.91, 19.69]], "relaxed_positions_A": [[-8.13, -5.39, 7.04], [-9.93, -0.93, 7.39], [-8.13, -3.44, 8.46], [-9.93, -4.97, 8.81], [-9.93, -1.75, 9.56], [-8.12, -4.45, 10.57], [-9.93, -5.77, 11.14], [-8.13, -2.19, 11.19], [-9.93, -3.48, 12.26], [-8.14, -0.56, 13.04], [-9.89, -5.23, 13.93], [-8.14, -2.82, 13.94], [-9.96, -1.54, 14.85], [-8.16, -4.45, 15.64], [-9.55, -6.05, 16.73], [-8.36, -2.26, 16.72], [-9.94, -3.87, 17.59], [-8.35, -0.32, 18.03], [-4.51, -5.39, 7.04], [-6.32, -0.93, 7.39], [-4.52, -3.44, 8.46], [-6.32, -4.97, 8.81], [-6.32, -1.75, 9.56], [-4.51, -4.45, 10.57], [-6.32, -5.77, 11.14], [-4.52, -2.19, 11.19], [-6.32, -3.48, 12.26], [-4.52, -0.59, 13.03], [-6.34, -5.19, 13.95], [-4.54, -2.83, 13.95], [-6.35, -1.54, 14.85], [-4.66, -4.58, 15.61], [-6.49, -5.78, 16.78], [-4.63, -2.23, 16.7], [-6.49, -3.45, 17.46], [-4.5, -0.15, 17.85], [-8.13, -11.29, 7.04], [-9.93, -6.83, 7.39], [-8.13, -9.33, 8.46], [-9.93, -10.86, 8.81], [-9.93, -7.65, 9.56], [-8.12, -10.34, 10.57], [-9.93, -11.66, 11.14], [-8.13, -8.08, 11.19], [-9.93, -9.37, 12.26], [-8.1, -6.54, 13.04], [-9.91, -11.09, 13.92], [-8.06, -8.77, 13.96], [-9.88, -7.52, 14.82], [-8.06, -10.5, 15.64], [-10.08, -11.71, 16.64], [-7.91, -8.36, 16.78], [-9.9, -9.4, 17.36], [-7.96, -6.66, 18.45], [-11.74, -5.39, 7.04], [-2.71, -0.93, 7.39], [-11.74, -3.44, 8.46], [-2.71, -4.97, 8.81], [-2.71, -1.75, 9.56], [-11.74, -4.45, 10.57], [-2.71, -5.77, 11.14], [-0.9, -2.19, 11.19], [-2.71, -3.48, 12.26], [-0.9, -0.61, 13.03], [-2.7, -5.21, 13.89], [-11.7, -2.88, 13.9], [-2.67, -1.57, 14.78], [-11.56, -4.67, 15.56], [-2.69, -5.81, 16.6], [-11.62, -2.52, 16.62], [-2.79, -3.51, 16.87], [-1.03, -1.11, 18.42], [-4.51, -11.29, 7.04], [-6.32, -6.83, 7.39], [-4.52, -9.33, 8.46], [-6.32, -10.86, 8.81], [-6.32, -7.65, 9.56], [-4.51, -10.34, 10.57], [-6.32, -11.66, 11.14], [-4.52, -8.08, 11.19], [-6.32, -9.37, 12.26], [-4.53, -6.47, 13.03], [-6.32, -11.1, 13.95], [-4.53, -8.71, 13.97], [-6.32, -7.43, 14.9], [-4.57, -10.35, 15.64], [-2.44, -0.11, 16.75], [-4.54, -8.17, 16.83], [-6.2, -9.69, 17.64], [-4.5, -6.07, 17.98], [-11.74, -11.29, 7.04], [-2.71, -6.83, 7.39], [-11.74, -9.33, 8.46], [-13.54, -10.86, 8.81], [-2.71, -7.65, 9.56], [-11.74, -10.34, 10.57], [-13.54, -11.66, 11.14], [-11.74, -8.08, 11.19], [-13.54, -9.37, 12.26], [-11.72, -6.5, 13.03], [-13.56, -11.08, 13.97], [-11.75, -8.75, 13.94], [-2.71, -7.45, 14.82], [-11.88, -10.44, 15.65], [-13.9, -11.75, 16.83], [-11.74, -8.18, 16.67], [-13.52, -9.43, 17.48], [-11.57, -6.15, 17.85], [-11.4, -4.56, 31.38], [-2.7, -3.49, 29.96], [-11.4, -4.56, 28.2], [-2.7, -3.48, 26.53], [-11.4, -4.55, 24.84], [-2.69, -3.37, 23.09], [-11.39, -4.31, 21.8], [-2.04, -3.87, 19.5], [-10.42, -7.77, 31.38], [-12.55, -6.7, 29.96], [-10.42, -7.77, 28.2], [-12.55, -6.7, 26.53], [-10.42, -7.77, 24.84], [-12.54, -6.67, 23.02], [-10.46, -7.98, 21.52], [-2.51, -7.27, 19.45], [-9.1, -0.27, 31.38], [-4.01, -10.99, 29.96], [-9.1, -0.27, 28.2], [-4.01, -10.98, 26.53], [-9.1, -0.27, 24.84], [-4.06, -11.03, 23.13], [-9.13, -0.09, 21.5], [-3.95, -10.6, 19.66], [-8.12, -3.49, 31.38], [-10.25, -2.42, 29.96], [-8.12, -3.49, 28.2], [-10.25, -2.41, 26.53], [-8.12, -3.48, 24.84], [-10.17, -2.35, 23.18], [-8.08, -3.68, 21.6], [-9.53, -2.23, 19.7], [-7.13, -6.7, 31.38], [-9.27, -5.63, 29.96], [-7.13, -6.7, 28.2], [-9.27, -5.62, 26.53], [-7.13, -6.7, 24.84], [-9.26, -5.67, 23.23], [-7.71, -6.74, 20.99], [-10.0, -5.61, 19.99], [-9.43, -10.99, 31.38], [-11.56, -9.92, 29.96], [-9.43, -10.99, 28.2], [-11.57, -9.91, 26.53], [-9.43, -10.98, 24.84], [-11.58, -9.93, 23.17], [-9.5, -11.1, 21.58], [-11.49, -9.92, 19.68], [-4.83, -2.42, 31.38], [-6.97, -1.35, 29.96], [-4.84, -2.41, 28.2], [-6.97, -1.34, 26.53], [-4.83, -2.41, 24.84], [-7.0, -1.39, 23.04], [-4.86, -2.46, 21.61], [-6.33, -1.39, 19.44], [-3.85, -5.63, 31.38], [-5.98, -4.56, 29.96], [-3.85, -5.63, 28.2], [-5.98, -4.55, 26.53], [-3.85, -5.62, 24.84], [-5.96, -4.6, 23.19], [-3.67, -5.43, 21.45], [-6.0, -4.65, 19.94], [-6.15, -9.92, 31.38], [-8.28, -8.85, 29.96], [-6.15, -9.91, 28.2], [-8.28, -8.84, 26.53], [-6.15, -9.91, 24.84], [-8.28, -8.82, 23.12], [-6.14, -9.93, 21.58], [-8.36, -9.36, 19.72], [-1.55, -1.35, 31.38], [-3.68, -0.27, 29.96], [-1.55, -1.34, 28.2], [-3.69, -0.27, 26.53], [-1.55, -1.34, 24.84], [-3.76, -0.24, 23.27], [-0.94, -1.48, 20.97], [-3.24, -0.53, 20.15], [-2.86, -8.85, 31.38], [-5.0, -7.78, 29.96], [-2.87, -8.84, 28.2], [-5.0, -7.77, 26.53], [-2.86, -8.84, 24.84], [-5.01, -7.73, 23.09], [-2.91, -8.89, 21.64], [-5.63, -7.83, 19.7]], "largest_force_eV_per_A": 0.06}, "run_times": ["structure search with the learned potential PET-MAD and D3 (196 atoms): 561 s on 16 vCPUs (AMD EPYC).", "r²SCAN+rVV10 relaxation of a slab in our DFT code, 7 runs (88 to 196 atoms): 823 to 9,303 s each on 16 vCPUs (AMD EPYC, Intel Xeon).", "r²SCAN+rVV10 single point of a slab in our DFT code, 3 runs (196 atoms): 1,130 to 2,597 s each on 60 vCPUs (AMD EPYC, Intel Xeon).", "r²SCAN+rVV10 relaxation of a slab in our DFT code, 3 runs (108 atoms): 132 to 479 s each on 16 vCPUs (Intel Xeon).", "r²SCAN+rVV10 single point of a slab in our DFT code, 3 runs (108 atoms): 125 to 237 s each on 16 vCPUs (Intel Xeon).", "r²SCAN+rVV10 single point of a slab in our DFT code (88 atoms): 1,055 s on 16 vCPUs (Intel Xeon)."]}